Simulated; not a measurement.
{"formula": "In4SbAs3", "space_group": "P-43m", "property": "dilute substitutional solute", "of": {"solute": "Pd"}, "method": {"name": "r²SCAN+rVV10 supercell, relaxed in a fixed cell and corrected for its strain", "program": "dft", "known_error": "In pure non-magnetic metals, plain r²SCAN missed 22 measured heats of solution by 0.13 eV on average and up to 0.5, 32 changes of volume by 0.6 Å³ and up to 3.8, with transition metals' the worst, and 18 bindings with a vacancy by 0.07 eV and up to 0.2, and all three heats at saturation were 0.3 to 0.7 eV too high; no compound was checked."}, "notes": ["One atom of Pd took the place of one of As or In or Sb in a supercell of 48 atoms that repeats every 10.7 Å, and the atoms were relaxed in the fixed cell. Each of three unlike sites was calculated.", "No site between the atoms was calculated. Each relaxation kept its starting symmetry, so a lower form with less would have been missed. Zero-point motion and the entropy of vibrations are left out.", "The values leave out spin–orbit coupling."], "caution": "Some of these results are doubtful; see the notes after them.", "structure": {"cell": {"a": 6.195}, "sites": [["In", "4e", 0.2582, 0.2582, 0.2582], ["Sb", "1a", 0, 0, 0], ["As", "3c", 0, 0.5, 0.5]], "relaxed_in": "r²SCAN+rVV10", "starting_structure": "an ordered model of a disordered alloy, made by putting other elements into a structure from the Materials Project or the Crystallography Open Database and relaxing it with the learned potential PET-OMat"}, "values": {"replaces": "As", "heat_of_solution_from_its_element_eV": 1.0, "chemical_potential_of_the_replaced_atom_for_that_heat_from_its_element_eV": -0.72, "replaces_at_saturation": "In", "heat_of_solution_at_saturation_eV": 2.14, "change_of_volume_Å3_per_solute_atom": -6.1}, "ground_state": {"method": "r²SCAN+rVV10", "program": "dft", "energy_above_hull_meV_per_atom": 18, "magnetic_order": "none"}, "notes_on_the_results": {"notes": ["Its heat of solution on As is 1.00 eV, counted from fcc Pd (space group Fm-3m, ferromagnetic in r²SCAN+rVV10, unlike the real metal; the moments lower it by about 10 meV per atom). That is for the growth of the host that favours the solute most, with a chemical potential, counted from the element at 0 K, of −0.72 eV for As, in equilibrium with elemental In and solid InSb from the Materials Project. It would be 1.16 eV on In and 1.21 eV on Sb, in the growth that favours each. So those differences aren't site preferences. In a growth in which the host is poorest in As, the Pd prefers the site of As to that of Sb by 0.22 eV. In a growth in which the host is poorest in In, the Pd prefers the site of In to that of As by 0.24 eV. In a growth in which the host is poorest in Sb, the Pd prefers the site of As to that of Sb by 0.22 eV. At saturation the heat on In is 2.14 eV, with chemical potentials, counted from the elements at 0 K, of −0.91 eV for Pd and −0.33 eV for In, in equilibrium with solid InAs from the Materials Project, solid Pd₂In₃ from the Materials Project and solid PdSb₂ from the Materials Project. The higher that is, the less dissolves.", "Relaxing moves the nearest atoms: 4 In by 0.04 Å inwards on average. By the cell's stress and the host's bulk modulus, each atom of Pd would shrink the crystal by 6.1 Å³, or 21% of a mean atom's volume. The Pd has next to no moment.", "Only the neutral solute was calculated. The host's bands only touch or overlap slightly, so the real crystal may have a gap, and a charged solute may then cost less.", "The remaining notes are on the crystal's structure and ground state.", "The ground state's bands, in r²SCAN+rVV10, touch or overlap only slightly, and that functional can close a real gap."]}, "run_times": {"this_property": ["Choice of a supercell: 2 s on 16 vCPUs (Intel Xeon).", "r²SCAN+rVV10 single point, 3 runs (8 atoms, 882 k-points): 61 to 91 s each on 4 vCPUs (AMD EPYC), summing to 3.6 min.", "r²SCAN+rVV10 single point, 6 runs (48 atoms): from 85 s (16 k-points, spin-polarised) to 6.9 min (147 k-points) on 16 vCPUs (AMD EPYC), summing to 19 min.", "r²SCAN+rVV10 relaxation in a fixed cell, 6 runs (48 atoms, 16 k-points): from 41 s (4 steps) to 99 s (10 steps) on 16 vCPUs (AMD EPYC), summing to 7.0 min.", "Together these used 7.1 vCPU-hours.", "Its runs, timed or not, include those on the perfect crystal, but not any shared ones behind its elements' energies and its competing phases."]}}